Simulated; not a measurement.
{"formula": "Y5Au2Bi", "space_group": "I4/mcm", "property": "relaxed structure and formation energy", "method": {"name": "r²SCAN", "program": "our DFT code", "known_error": "On alloys and other crystals with few anions or none in our tests, it missed measured formation enthalpies by 0.05 eV per atom and volumes by 1.5% on average. Its competing phases and elements may have used any of our builds. Put on one zero, their energies agreed within 0.13 meV per atom in nine of ten, but about one magnetic run in fifty ended in another state."}, "notes": ["A learned potential took the relaxation's first steps, and DFT finished it. No distortion of lower symmetry was looked for, except any that an order of spins or orbitals brings, so the crystal may be unstable against one.", "The values with spin–orbit coupling rest on a further run, with no atom moved. All the others leave it out. In our tests on six compounds, our DFT code and VASP differed by 0.01 eV per atom on average in the coupling's effect on the formation energy.", "The hull is built from a list of measured and predicted phases of these elements, in the same method. Most of those were relaxed by a learned potential and then loosely by DFT, which in a few left the potential's cell as it was.", "In our tests the cohesive energies of 22 transition metals missed by 0.4 eV per atom on average, and a compound carries its elements' errors in proportion.", "Without spin–orbit coupling, which lowers free atoms of Tl, Pb, Bi and Po, the cohesive energy is too high.", "The states at the Fermi level are averaged over about 0.1 eV.", "A label such as Y1 counts that element's sites, in the structure's order.", "The formation energy is relative to hcp Y (ferromagnetic in r²SCAN, unlike the real metal; the moments lower that metal by about 40 meV per Y atom), fcc Au and rhombohedral Bi.", "Our list of phases has no other structure of this formula, so none was compared."], "values": {"formation_energy_eV_per_atom": -0.807, "energy_above_hull_meV_per_atom": 7, "cohesive_energy_eV_per_atom": 4.52, "band_gap_eV": 0.0, "states_at_fermi_level_per_eV_per_atom": 0.87, "unenhanced_sommerfeld_coefficient_mJ_per_K2_per_mol_of_atoms": 2.04, "density_g_per_cm3": 8.0, "volume_Å3_per_atom": 27.17, "magnetic_order": "none", "formation_energy_with_spin_orbit_eV_per_atom": -0.824, "band_gap_with_spin_orbit_eV": 0.0, "states_at_fermi_level_with_spin_orbit_per_eV_per_atom": 0.85, "dimensions_of_bonding": 3, "is_polar": false, "nearest_neighbours_Å": {"Y–Au": 3.01, "Y–Bi": 3.29}, "neighbours": {"Y1": "4 Au at 3.15 Å, 2 Bi at 3.29 Å and 8 Y at 3.58 Å", "Y2": "3 Au at 3.01 Å, 2 Bi at 3.40 Å and 7 Y at 3.56 to 3.84 Å", "Au": "8 Y (6 at 3.01 and 2 at 3.15 Å) and 1 Au at 3.17 Å", "Bi": "10 Y (2 at 3.29 and 8 at 3.40 Å)"}, "lowest_mixture_of_other_formulas": [{"formula": "Y2Au", "space_group": "Pnma", "share_of_atoms": 0.75, "formation_energy_eV_per_atom": -0.709, "structure_is_from": "the Materials Project"}, {"formula": "YBi", "space_group": "Fm-3m", "share_of_atoms": 0.25, "formation_energy_eV_per_atom": -1.128, "structure_is_from": "the Materials Project"}], "energy_above_that_mixture_meV_per_atom": 7}, "structure": {"cell": {"a": 8.129, "c": 13.156}, "sites": [["Y", "4c", 0, 0, 0], ["Y", "16l", 0.1549, 0.6549, 0.1396], ["Au", "8h", 0.3623, 0.8623, 0], ["Bi", "4a", 0, 0, 0.25]], "relaxed_in": "r²SCAN", "before_relaxation": {"source": "a calculated one from the Alexandria database", "space_group": "I4/mcm", "cell": {"a": 8.151, "c": 13.211}, "sites": [["Y", "4c", 0, 0, 0], ["Y", "16l", 0.1544, 0.6544, 0.1412], ["Au", "8h", 0.3619, 0.8619, 0], ["Bi", "4a", 0, 0, 0.25]]}}, "notes_on_the_results": {"notes": ["The relaxed crystal is itself among the listed phases, one built by analogy with a form of Tb₅Au₂Bi.", "No lower state came from starting with parallel or opposed spins."]}, "run_times": {"relaxation_and_ground_state": ["The learned potential PET-MAD, first guess at the structure, which DFT may not use (16 atoms): 15 s on 4 vCPUs (Intel Xeon).", "Our DFT code, r²SCAN single point, 9 runs (16 atoms): from 8 s (75 k-points, light settings) to 28 s (3×3×3 k-mesh, spin-polarised) on 4 vCPUs (AMD EPYC), summing to 2.5 min.", "Our DFT code, r²SCAN single point, 8 runs (spin-polarised, light settings): from 11 s (16 atoms, 75 k-points) to 36 s (32 atoms, 36 k-points) on 16 vCPUs, summing to 2.7 min.", "Our DFT code, r²SCAN relaxation (16 atoms, 5×5×5 k-mesh, 5 steps): 18 s on 16 vCPUs (Intel Xeon).", "Our DFT code, r²SCAN single point with band energies (16 atoms, 5×5×5 k-mesh, bands at 59 k-points): 12 s on 16 vCPUs (AMD EPYC).", "Our DFT code, r²SCAN single point with density of states (16 atoms, 75 k-points, 600-point k-mesh for the density of states): 12 s on 16 vCPUs (AMD EPYC).", "Our DFT code, r²SCAN+SOC single point with density of states (16 atoms, 75 k-points, 600-point k-mesh for the density of states): 51 s on 16 vCPUs (AMD EPYC).", "Together these used 79 vCPU-minutes."]}}